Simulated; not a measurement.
{"material": "amorphous Si₄₂S₅₈", "family": "infrared chalcogenide glasses", "design": {"base": "S", "second": "Si", "second_percent": 42, "third": null, "third_percent": 0, "fourth": null, "fourth_percent": 0}, "nominal_atomic_percent": {"S": 58.0, "Si": 42.0}, "method": "One cell of this glass, which learned potentials quenched from the melt and DFT then relaxed. One cell's values scatter about the glass's. The melts were cooled under a load, which was chosen to bring six trial glasses near their measured densities. So fast a quench leaves more disorder than a real glass has, and the composition may really crystallise or unmix. VASP then calculated the cells in r²SCAN+rVV10 at one k-point, without spin. A cell counts as relaxed if no force is over 0.15 eV/Å. A learned potential proposes how the ions follow a strain or a field, and directions in which it slides are pinned. That can leave one cell's modulus a fifth too high. The moduli are Voigt's averages, an upper bound. Neighbours are counted within 0.4 Å of the sum of their covalent radii but not across four-membered rings, and their means are over the atoms. The mean bond length averages each kind of bond's median. The formation energy is from the elements' crystals and molecules, whose runs had their own cutoff and k-meshes, with no correction. The electrons' responses are plain r²SCAN's. The spectrum is of independent electrons on a finer mesh, with the empty bands raised by HSE06's shift. Tauc's line is fitted where α is 100,000 to 400,000 per cm. The index is at 1550 nm, from that spectrum alone. The index leaves out the defects' absorption, below the Tauc gap or under 0.25 eV in r²SCAN. A nearly gapless cell's index can be a fifth from the others'.", "check_against_measurements": {"summary": "Against measurements on chalcogenide films and glasses, this method's mean error, and its root-mean-square error in a change, were: density 3% low and 4% (32 cases, and 1 with no value); Young's modulus 14% low and 20% (32 cases); index 7% high and 11% (18 cases); dielectric constant κ 4% high and 24% (8 cases, and 2 with no value); Tauc gap 22% low and 29% (27 cases). Over amorphous materials of all sorts, they were 1% high and 2% for 50 bond lengths, and 1% high and 13% for 53 coordination numbers. Between like materials the Tauc gap did no better than predicting no change. There were too few cases to judge dielectric constant κ. No formation energy or thermal conductivity was compared.", "properties": {"density": {"bar": "met", "least_change_taken_as_resolved": "10%"}, "Young's modulus": {"bar": "missed, with an error in a change of 20%, against a bar of 13% and 44% for predicting no change", "least_change_taken_as_resolved": "22%"}, "refractive index": {"bar": "missed, with an error in a change of 11%, against a bar of 3.5% and 22% for predicting no change", "least_change_taken_as_resolved": "13%"}, "mean bond length": {"bar": "missed, with an error in a change of 2.7% among films, against a bar of 2% and 22% for predicting no change", "least_change_taken_as_resolved": "4%"}, "mean coordination number": {"bar": "missed, with an error in a change of 13% (15% among films), against a bar of 10% and 69% for predicting no change", "least_change_taken_as_resolved": "17%"}}, "failed": {"Tauc gap, between like materials": "an error in a change of 29%, against a bar of 9% and 24% for predicting no change"}}, "atoms_in_the_cell": {"S": 58, "Si": 42}, "density_g_per_cm3": 1.786, "youngs_modulus_gpa": 17.394, "mean_coordination": 2.84, "mean_bond_length_angstrom": 2.181, "formation_energy_ev_per_atom": -0.504, "static_dielectric_constant": 5.32, "refractive_index": 2.018, "tauc_gap_ev": 2.807, "bulk_modulus_gpa": 12.657, "shear_modulus_gpa": 6.843, "electronic_dielectric_constant": 4.039, "hse06_gap_between_levels_at_gamma_ev": 1.753, "failures": [], "structure_from_the_learned_potential": {"cubic_cell_side_angstrom": 14.176, "positions_angstrom": {"S": [[2.136, 5.969, 13.828], [8.414, 2.256, 3.515], [3.722, 4.11, 11.039], [5.121, 0.073, 6.09], [8.189, 6.639, 10.786], [0.311, 4.636, 11.166], [9.628, 4.618, 13.274], [1.356, 0.44, 4.038], [13.972, 8.525, 8.802], [9.102, 12.502, 9.458], [2.652, 7.386, 10.94], [0.097, 12.782, 9.895], [8.057, 8.537, 5.741], [2.717, 12.789, 12.335], [9.383, 9.346, 8.649], [11.412, 0.6, 3.769], [9.743, 0.322, 6.601], [1.245, 11.46, 6.585], [10.643, 1.622, 9.68], [5.568, 9.008, 3.813], [10.605, 10.905, 5.636], [9.264, 12.367, 1.705], [13.258, 1.648, 1.026], [12.456, 11.21, 2.947], [12.674, 14.082, 12.596], [5.437, 1.204, 2.556], [2.208, 9.667, 3.762], [13.854, 8.129, 12.296], [2.537, 8.025, 6.822], [8.183, 8.835, 1.137], [11.134, 5.906, 8.554], [11.036, 7.876, 3.63], [8.427, 5.484, 4.077], [2.796, 10.517, 9.64], [11.899, 6.714, 0.628], [9.114, 3.753, 7.196], [5.997, 5.948, 13.324], [1.957, 2.775, 6.239], [5.776, 3.372, 5.457], [0.334, 8.855, 1.395], [3.141, 13.624, 8.793], [0.087, 5.535, 6.9], [5.977, 4.62, 2.141], [6.957, 3.32, 11.737], [8.968, 14.113, 12.28], [3.868, 9.859, 0.82], [4.431, 10.809, 6.574], [11.086, 3.895, 2.171], [13.531, 3.28, 4.24], [2.673, 3.514, 2.738], [7.314, 11.936, 5.318], [7.916, 10.876, 12.478], [7.482, 1.255, 9.029], [13.634, 8.635, 5.396], [0.605, 12.776, 0.942], [4.141, 2.771, 13.962], [4.388, 12.326, 3.208], [13.25, 0.743, 6.79]], "Si": [[11.423, 1.339, 5.808], [11.038, 6.211, 12.873], [7.067, 3.867, 3.808], [12.853, 8.518, 0.069], [2.226, 5.427, 11.741], [10.836, 9.008, 10.241], [0.408, 7.63, 6.988], [7.45, 10.03, 4.312], [11.454, 10.937, 11.572], [4.898, 1.621, 4.586], [12.343, 7.351, 9.562], [5.19, 4.096, 12.643], [1.026, 11.774, 13.291], [12.887, 13.752, 0.518], [0.318, 1.721, 5.391], [4.082, 10.226, 2.914], [9.146, 9.432, 13.503], [2.484, 9.9, 5.831], [12.102, 5.596, 6.661], [9.271, 1.844, 8.039], [1.82, 9.716, 0.06], [9.026, 0.318, 10.201], [9.805, 3.853, 3.876], [5.295, 12.396, 5.119], [8.9, 10.368, 2.475], [9.986, 9.093, 6.603], [10.903, 3.642, 5.929], [12.301, 2.262, 2.808], [13.386, 12.237, 11.767], [2.703, 2.096, 4.343], [9.395, 12.111, 11.542], [2.891, 11.726, 7.908], [11.33, 10.273, 13.81], [11.688, 7.696, 5.657], [1.849, 7.839, 12.848], [2.139, 12.463, 10.34], [4.578, 3.063, 1.853], [10.853, 10.015, 3.674], [7.783, 5.209, 12.3], [11.375, 12.014, 1.269], [13.005, 6.201, 11.465], [9.63, 7.819, 11.877]]}}, "structure_relaxed_by_dft": {"cubic_cell_side_angstrom": 14.138, "positions_angstrom": {"S": [[2.38, 6.415, 13.778], [8.285, 2.262, 3.655], [3.932, 4.501, 10.995], [5.263, 14.071, 5.964], [8.326, 6.668, 10.798], [0.547, 4.798, 11.264], [9.843, 4.526, 13.14], [1.074, 0.354, 3.975], [13.685, 8.639, 8.449], [8.656, 12.324, 9.537], [2.666, 7.689, 10.811], [13.769, 12.957, 9.632], [8.456, 8.346, 5.939], [2.331, 13.16, 11.928], [9.596, 9.36, 8.691], [11.248, 0.709, 3.782], [9.603, 0.318, 6.62], [1.236, 11.167, 6.134], [10.352, 1.441, 9.805], [5.852, 8.709, 4.366], [10.906, 10.853, 5.736], [9.167, 12.27, 1.849], [12.886, 1.829, 0.973], [12.482, 11.324, 2.939], [12.247, 0.144, 12.489], [5.442, 1.079, 2.429], [2.68, 9.128, 3.665], [13.85, 8.255, 12.192], [2.622, 7.875, 6.972], [8.402, 8.668, 1.343], [11.027, 6.001, 8.577], [11.123, 7.866, 3.622], [8.121, 5.47, 4.263], [2.35, 10.678, 9.479], [12.058, 6.741, 0.605], [9.0, 3.729, 7.363], [6.292, 5.935, 13.425], [1.942, 2.709, 6.059], [5.469, 3.203, 5.402], [0.467, 9.146, 1.225], [2.674, 13.677, 8.307], [0.064, 5.376, 7.191], [5.84, 4.54, 2.166], [7.055, 3.375, 11.619], [8.592, 13.952, 12.325], [4.831, 9.253, 0.963], [4.39, 10.697, 6.665], [10.844, 4.085, 2.314], [13.397, 3.368, 4.228], [2.571, 3.199, 2.519], [7.441, 11.693, 5.632], [7.78, 10.636, 12.63], [7.228, 1.174, 8.981], [13.902, 8.163, 5.113], [0.419, 12.961, 0.681], [4.184, 2.854, 13.778], [4.76, 11.885, 3.21], [13.109, 0.874, 6.799]], "Si": [[11.257, 1.383, 5.84], [11.2, 6.183, 12.848], [6.849, 3.804, 3.875], [12.941, 8.616, 0.041], [2.415, 5.79, 11.746], [10.925, 9.056, 10.357], [0.52, 7.461, 6.951], [7.656, 9.808, 4.602], [11.285, 11.041, 11.609], [4.811, 1.38, 4.452], [12.365, 7.377, 9.542], [5.35, 4.221, 12.595], [0.817, 11.904, 12.965], [12.647, 13.88, 0.408], [0.204, 1.754, 5.32], [4.643, 9.705, 2.883], [9.198, 9.341, 13.623], [2.646, 9.614, 5.689], [12.073, 5.531, 6.766], [9.085, 1.764, 8.12], [2.016, 10.185, 14.116], [8.666, 0.191, 10.241], [9.582, 3.93, 4.018], [5.441, 12.116, 5.156], [8.965, 10.274, 2.662], [10.341, 9.035, 6.71], [10.733, 3.668, 6.038], [12.081, 2.411, 2.836], [13.077, 12.5, 11.6], [2.591, 1.861, 4.191], [9.095, 11.968, 11.6], [2.632, 11.675, 7.647], [11.328, 10.317, 13.823], [11.887, 7.592, 5.591], [1.961, 8.271, 12.761], [1.716, 12.677, 9.985], [4.547, 2.928, 1.741], [10.999, 10.031, 3.745], [7.968, 5.183, 12.276], [11.282, 12.065, 1.306], [13.146, 6.282, 11.439], [9.745, 7.785, 11.954]]}}, "run_times": ["melt and quench on a learned NEP in LAMMPS, and an anneal on PET-MAD-S 1.6, 6 runs (100 atoms): 1,188 to 1,248 s each on 4 vCPUs (AMD EPYC).", "r²SCAN+rVV10 relaxation in VASP, 6 runs (100 atoms): 406 to 1,847 s each on 16 vCPUs (AMD EPYC, Intel Xeon).", "r²SCAN response to a field in VASP, 4 runs (100 atoms): 776 to 1,971 s each on 16 vCPUs (AMD EPYC, Intel Xeon).", "r²SCAN+rVV10 force constants in VASP, 4 runs (100 atoms): 605 to 999 s each on 16 vCPUs (AMD EPYC).", "r²SCAN+rVV10 elastic constants in VASP, 5 runs (100 atoms): 831 to 1,583 s each on 16 vCPUs (AMD EPYC, Intel Xeon).", "HSE06 levels in VASP, 4 runs (100 atoms): 114 to 150 s each on 16 vCPUs (AMD EPYC, Intel Xeon).", "r²SCAN optical spectrum in VASP, 4 runs (100 atoms): 305 to 587 s each on 16 vCPUs (AMD EPYC, Intel Xeon).", "r²SCAN+rVV10 elastic constants in VASP, with no result: 1,158 s on 16 vCPUs (AMD EPYC)."]}